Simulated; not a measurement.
{"formula": "SrThBr6", "space_group": "Pmma", "property": "lattice thermal conductivity", "of": {"temperature_K": 600}, "method": {"name": "the phonons' Boltzmann equation with three-phonon, four-phonon and isotope scattering, and wave-like tunnelling between branches, on forces from r²SCAN+rVV10", "program": "The DFT code, phono3py 4.13 and FourPhonon 1.3, with our own scripts for the force constants", "known_error": "In our tests near 300 K, some in PBEsol, crystals that were too anharmonic for this method or had imaginary modes came out at 0.3 to 4 times the measured value."}, "notes": ["The crystal is taken as perfectly ordered, and any mixing of its elements on one kind of site, as in a solid solution, would usually lower the conductivity, and greatly if their masses differ widely.", "An element's sites are numbered in the order in which the structure lists them.", "Wavevectors q are in the reciprocal axes of the conventional cell.", "The vibrations are calculated without spin–orbit coupling, which can shift them with such heavy atoms.", "The remaining notes are on the crystal's structure and ground state.", "The gap of a halide in r²SCAN+rVV10 is typically 25 to 35% too narrow, by our tests.", "With spin–orbit coupling a gap in r²SCAN+rVV10 is usually too narrow, so it needn't be nearer the real one than the gap without."], "caution": "Some of these results are doubtful; see the notes after them.", "structure": {"cell": {"a": 9.215, "b": 4.387, "c": 11.785}, "sites": [["Sr", "2e", 0.25, 0, 0.2379], ["Th", "2f", 0.25, 0.5, 0.7657], ["Br", "2e", 0.25, 0, 0.592], ["Br", "2f", 0.25, 0.5, 0.0487], ["Br", "4i", 0.0672, 0, 0.8638], ["Br", "4j", 0.0491, 0.5, 0.3483]], "relaxed_in": "r²SCAN+rVV10", "starting_structure": "a calculated one from the Materials Project"}, "values": {"conductivity_W_per_m_K": null}, "ground_state": {"method": "r²SCAN+rVV10", "program": "dft", "energy_above_hull_meV_per_atom": 32, "magnetic_order": "none"}, "notes_on_the_results": {"notes": ["The conductivity isn't settled, since at 600 K the calculated widths of its phonons are on average 12.7% of their frequencies, and we trust this perturbation theory only up to 8%. The fitted force constants give no imaginary phonon.", "Much of the heat would pass by tunnelling between modes, which this method overestimates in a crystal of weakly bound layers, chains or molecules. The solution itself came to 0.51 W/(m K), as a mean over directions. That and the figures below may be far off, and count as no values. In our tests, crystals that were too anharmonic mostly came out at 0.4 to 0.9 times their measured conductivities, but CuI at 4 times. The force constants were fitted to the forces in 86 randomly displaced supercells, with Born charges found by perturbation theory with r²SCAN.", "By direction, the solution came to 0.67 W/(m K) along a, 0.62 along b and 0.26 along c. The lowest isn't settled, since much of it is tunnelling between modes, which this method overestimates across weakly bound layers or chains.", "The heat capacity is 1.38 MJ/(m³ K). In displacements as large as classical thermal motion's, the cubic forces are 25% of the harmonic ones. The strongest bonds set that figure, which says little of a loosely held atom. Over all the modes, most of which carry little heat, the phonons' widths are on average 12.7% of their frequencies. Four-phonon collisions make 15% of the scattering of those that carry the heat.", "Half of the heat is carried by phonons below 24 cm⁻¹, and nine tenths below 104, in a spectrum that reaches 188. Half is carried by free paths of over 9.3 nm, in modes that hold 0.53% of the heat capacity. Half is carried by phonons that are faster than 1.6 km/s, and half by those that live longer than 4.9 ps. These medians follow whichever modes still carry the heat, so more scattering can raise them.", "By frequency, in steps of 20 cm⁻¹ from zero, the shares of the heat are 44, 27, 6, 6, 6, 5 and 3%, with 3% above 140. By branch, counted from the lowest at each wavevector, the first 6 carry 23, 24, 23, 3, 3 and 2%, and the other 42 together 24%.", "These are the 8 modes with the largest shares of the heat on this mesh of 455 wavevectors, each with its number of equivalent wavevectors, its frequency, speed and lifetime, and their joint share: branch 3 at q = (1/7, 0, 1/5), ×4, 20 cm⁻¹, 2.9 km/s, 12 ps, 4.1%; branch 3 at q = (1/7, 0, 0), ×2, 18 cm⁻¹, 3.4 km/s, 14 ps, 3.5%; branch 1 at q = (1/7, 1/13, 0), ×4, 11 cm⁻¹, 1.7 km/s, 19 ps, 2.4%; branch 3 at q = (1/7, 1/13, 1/5), ×8, 27 cm⁻¹, 2.7 km/s, 4.3 ps, 2.3%; branch 2 at q = (0, 0, 1/5), ×2, 7 cm⁻¹, 1.1 km/s, 71 ps, 2.3%; branch 2 at q = (1/7, 1/13, 1/5), ×8, 17 cm⁻¹, 1.7 km/s, 9.9 ps, 2.2%; branch 3 at q = (0, 1/13, 1/5), ×4, 22 cm⁻¹, 2.4 km/s, 8.6 ps, 2.2%; branch 3 at q = (0, 1/13, 0), ×2, 19 cm⁻¹, 3.1 km/s, 8.8 ps, 2.2%. The modes nearest Γ also stand for the longer waves that the mesh misses, so their shares, and those of the lowest frequencies, depend on the mesh.", "It would be 12% higher without four-phonon scattering, the same with one isotope of each element, and the same by relaxation times. Tunnelling between modes gives 44% of it, or 0.23 W/(m K), which is left out of the shares of the heat above. Our own correction for the longest sound waves, which phono3py's mesh samples poorly, gives 9% of the conductivity. In grains of 100 nm, whose walls scatter every phonon, it is 0.47 W/(m K), or 92% as much. That includes 0.23 W/(m K) of tunnelling, which was calculated again with the walls' scattering added to the modes' widths. Of the heat in those grains, tunnelling aside, half is carried below 26 cm⁻¹ and nine tenths below 110, and the lowest three branches carry 64%. Tunnelling isn't calculated again for the mean values without four-phonon scattering and with one isotope of each element, but is held at 0.23 W/(m K).", "By the fitted force constants, the lowest optical mode at Γ is 31 cm⁻¹, moving the atoms mostly along a, with 55% of its kinetic energy on Br (25% on Br4 and 16% on Br3), 32% on Th and 13% on Sr; and the lowest mode of the waves that double the cell, at q = (0, 0, 1/2), is 11 cm⁻¹, moving the atoms mostly along a, with 59% of its kinetic energy on Br (21% on Br3 and 19% on Br4), 30% on Th and 11% on Sr. Under 40 cm⁻¹ the fit can be off by tens of cm⁻¹, and can hide a weak instability. A mode can be low because its atoms are heavy, so these shares needn't show which atom is held most loosely.", "At 600 K its phonons are strongly damped. Heat then also shifts their frequencies, which is left out, and can change the value by a third or more.", "A separate calculation of its harmonic spectrum, by frozen waves, found no imaginary mode at its own wavevectors."]}, "run_times": {"this_property": ["Drawing of randomly displaced supercells: 2 s on 4 vCPUs (AMD EPYC).", "r²SCAN+rVV10 single point, 78 runs: from 9 s (80 atoms, 1 k-point) to 27 s (80 atoms, 6 k-points) on 16 vCPUs, summing to 17 min.", "r²SCAN+rVV10 single point, 12 runs: from 20 s to 25 s (both of those: 48 atoms, 2 k-points) on 4 vCPUs (AMD EPYC), summing to 4.4 min.", "r²SCAN DFPT permittivity and Born charges with their ground state (16 atoms, 36 k-points, further k-points of its own for the field's response): 12 s on 16 vCPUs (AMD EPYC).", "phono3py and FourPhonon, phonon Boltzmann transport with three-phonon scattering and randomly sampled four-phonon processes, after a fit of force constants to given forces (16 atoms, 455 three-phonon q-points): 2.9 min on 16 vCPUs (AMD EPYC).", "Together these used 5.7 vCPU-hours."]}}